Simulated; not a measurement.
{"material": "Ti₃Ga on BeTe(001)", "family": "metallic compounds on III–V and II–VI semiconductors", "design": {"semiconductor": "BeTe", "face": "(001)", "contact": "Ti3Ga"}, "name": "Ti₃Ga on BeTe(001)", "semiconductor": "BeTe", "semiconductor_face": "(001)", "contact": "Ti3Ga", "contact_structure": "relaxed from COD 1523233", "contact_space_group": "P6_3/mmc", "spin": "none, so any magnetic order is left out", "terminating_element": null, "segregated_element": null, "method": "Periodic cells of alternating semiconductor and contact, each with two interfaces and its own orientation of the contact, which takes the strain. The learned potential PET-MAD chose each cell's endings and arrangement. Our DFT code then relaxed all but the semiconductor's middle in r²SCAN (PAW, 480 eV). A barrier joins r²SCAN's Fermi level to the bulk's HSE06 band edges through the electrostatic potential in that middle, with spin–orbit coupling in the valence edge. It and the interface energy are means of the cell's two interfaces. The interface energy is against the bulk semiconductor and the strained contact, whose strain energy is the learned potential's, at the chemical potentials given, which are in the middle of any range that is left free, and against the pure element for any added atoms. That with no reservoir has each cell at the potentials that favour it least, of those that the two crystals allow. A relaxation has settled once its forces are under 0.12 eV/Å and the next step promises under 0.03 eV, or once they are under 0.35 eV/Å and two steps have gained under 0.03 eV.", "check_against_measurements": {"summary": "This method failed its comparison with measurements on such contacts. Against 47 published barriers of cleanly laid contacts on III–V crystals, nearly all pure metals and two on an antimony-covered face, it was 0.30 eV off (root mean square), and 0.19 eV too low on average. The difference between two contacts on one crystal was 0.22 eV off, which is worse than the 0.17 eV of predicting none, though the difference between two semiconductors under one metal did beat that. These compounds, the ordered alloys and interface energies are unchecked. So these values are this method's, and aren't known to be a real contact's.", "properties": {}}, "notes": ["every interface is clean and at 0 K; the search lets the outer 3 to 4 Å of each crystal mix, which for a reactive metal can take up most or all of the contact, as that may be only 11 Å thick", "the search is short and can miss the lowest arrangement, and the barriers have no image lowering or band bending", "the k-mesh is shifted to leave out the zone's centre, so states at a band's very edge aren't sampled; a negative barrier means that the Fermi level lies in the band, and its size is rough", "VASP supplied the band edges' small steps from the k-mesh to the true extrema, and the spin–orbit shift", "the comparison with measurements above has no II–VI crystal; in a separate one, electron barriers on ZnS, ZnTe and CdTe were nearly 0.4 eV too low"], "caution": "Some of these results are doubtful; see the notes after them.", "electron_barrier_eV": 1.75, "hole_barrier_eV": 0.66, "hse06_band_gap_eV": 2.41, "interface_energy_J_per_m2": 0.66, "interface_energy_with_no_reservoir_J_per_m2": 1.09, "values_are": "means over the cells", "cells_without_a_result": 0, "barrier_standard_error_eV": 0.35, "barrier_standard_error_is": "from these cells' scatter", "chemical_potentials_against_the_elements_eV": {"Be": -0.47, "Te": -0.47, "Ti": -0.24, "Ga": -0.72}, "cells": [{"contact_face": "(10-11)", "contact_strains_percent": [-0.4, -2.2], "area_angstrom2": 112.1, "formula": "Be54Ga24Te64Ti83", "electron_barrier_eV": 2.1, "hole_barrier_eV": 0.31, "interface_energy_J_per_m2": 0.63, "rough_electron_barriers_at_the_semiconductors_upper_and_lower_faces_from_the_field_in_its_middle_eV": [2.24, 1.95], "k_mesh": [6, 2, 1], "largest_force_eV_per_angstrom": 0.04, "relaxation_settled": true, "thickest_mixed_layer_angstrom": 0.0, "contact_atoms": 107, "contact_atoms_over_3.6_angstrom_from_the_semiconductors": 75, "structure_from_the_learned_potential": {"lattice_angstrom": [[4.002, 4.002, 0.0], [-16.009, 12.007, 0.0], [-0.912, 0.625, 40.575]], "species": ["Ti", "Ga", "Ga", "Ti", "Ga", "Ti", "Ga", "Ti", "Ga", "Ga", "Ti", "Ti", "Ti", "Ti", "Ti", "Ti", "Ti", "Ti", "Ti", "Ti", "Ti", "Ti", "Ti", "Be", "Te", "Te", "Te", "Te", "Te", "Te", "Te", "Be", "Be", "Be", "Be", "Be", "Te", "Te", "Te", "Te", "Te", "Te", "Te", "Be", "Be", "Be", "Be", "Be", "Be", "Be", "Te", "Te", "Te", "Te", "Te", "Te", "Te", "Be", "Be", "Be", "Be", "Be", "Be", "Be", "Te", "Te", "Te", "Te", "Te", "Te", "Te", "Be", "Be", "Be", "Be", "Be", "Be", "Be", "Te", "Te", "Te", "Te", "Te", "Te", "Te", "Be", "Be", "Be", "Be", "Be", "Be", "Be", "Te", "Te", "Te", "Te", "Te", "Te", "Te", "Be", "Be", "Be", "Be", "Be", "Be", "Be", "Te", "Te", "Te", "Te", "Te", "Te", "Te", "Be", "Be", "Be", "Be", "Be", "Be", "Be", "Te", "Te", "Te", "Te", "Te", "Te", "Te", "Be", "Be", "Be", "Be", "Be", "Te", "Te", "Te", "Te", "Te", "Te", "Te", "Te", "Be", "Ti", "Ti", "Ti", "Ti", "Ti", "Ti", "Ti", "Ti", "Ti", "Ti", "Ti", "Ti", "Ti", "Ga", "Ga", "Ti", "Ga", "Ti", "Ga", "Ti", "Ga", "Ti", "Ga", "Ti", "Ti", "Ti", "Ti", "Ti", "Ti", "Ti", "Ti", "Ti", "Ti", "Ti", "Ti", "Ti", "Ti", "Ti", "Ti", "Ga", "Ga", "Ga", "Ga", "Ga", "Ga", "Ti", "Ti", "Ti", "Ti", "Ti", "Ti", "Ti", "Ti", "Ti", "Ti", "Ti", "Ti", "Ti", "Ti", "Ti", "Ti", "Ti", "Ti", "Ga", "Ga", "Ga", "Ga", "Ga", "Ga", "Ti", "Ti", "Ti", "Ti", "Ti", "Ti", "Ti", "Ti", "Ti", "Ti", "Ti", "Ti", "Ti", "Ti", "Ti"], "cartesian_positions_angstrom": [[-0.479, 2.633, -15.367], [-11.888, 10.061, -15.323], [1.543, 4.615, -15.297], [-9.902, 12.09, -15.355], [-5.134, 7.334, -15.156], [-3.243, 9.444, -15.082], [-11.817, 13.965, -14.999], [-13.867, 11.982, -14.896], [-9.186, 7.402, -14.744], [-2.403, 4.548, -14.696], [-0.382, 6.53, -14.7], [-7.017, 9.248, -14.631], [1.824, 2.35, -13.643], [-7.642, 11.919, -13.602], [-9.676, 9.893, -13.599], [-0.2, 0.274, -13.56], [-4.814, 5.024, -13.435], [-2.888, 7.055, -13.44], [-11.783, 11.924, -13.232], [-0.12, 4.245, -13.157], [-2.122, 2.258, -13.127], [-9.826, 13.928, -13.175], [-5.445, 7.766, -12.539], [-14.036, 12.274, -12.282], [-3.335, 9.629, -12.087], [-0.458, 6.576, -11.747], [-7.442, 9.701, -11.825], [-12.195, 14.143, -11.53], [-11.565, 9.742, -11.473], [0.089, 2.09, -11.356], [-3.914, 6.063, -11.025], [-6.384, 9.953, -9.74], [-10.406, 9.982, -9.431], [-6.024, 5.952, -9.926], [-1.918, 6.055, -9.652], [2.086, 2.054, -9.535], [-10.006, 12.069, -8.572], [-10.02, 7.893, -8.44], [-13.984, 11.91, -8.595], [-1.919, 3.985, -8.557], [-6.078, 7.96, -8.5], [2.024, 4.17, -8.551], [-1.984, 8.086, -8.415], [-12.033, 12.029, -7.133], [-8.132, 11.973, -7.04], [4.018, 4.023, -7.147], [0.063, 4.012, -7.112], [-3.852, 4.038, -7.082], [-8.028, 7.97, -6.997], [-4.008, 7.999, -7.048], [-12.005, 10.0, -5.674], [-4.013, 9.98, -5.646], [-8.015, 9.978, -5.647], [0.009, 6.03, -5.67], [-4.004, 6.018, -5.655], [-11.998, 14.017, -5.676], [0.012, 2.011, -5.664], [-6.004, 10.006, -4.245], [-2.001, 6.004, -4.245], [-6.004, 6.004, -4.245], [2.001, 2.001, -4.245], [-2.001, 2.001, -4.245], [-10.006, 10.006, -4.245], [-10.006, 14.008, -4.245], [-10.006, 8.005, -2.83], [-2.001, 8.005, -2.83], [-6.004, 8.005, -2.83], [2.001, 4.002, -2.83], [-2.001, 4.002, -2.83], [-10.006, 12.007, -2.83], [-14.008, 12.007, -2.83], [-4.002, 8.005, -1.415], [0.0, 4.002, -1.415], [-4.002, 4.002, -1.415], [-12.007, 12.007, -1.415], [0.0, 0.0, -1.415], [-8.005, 8.005, -1.415], [-8.005, 12.007, -1.415], [-4.002, 10.006, 0.0], [0.0, 6.004, 0.0], [-4.002, 6.004, 0.0], [-12.007, 14.008, 0.0], [0.0, 2.001, 0.0], [-8.005, 10.006, 0.0], [-12.007, 10.006, 0.0], [-2.001, 6.004, 1.415], [2.001, 2.001, 1.415], [-2.001, 2.001, 1.415], [-10.006, 10.006, 1.415], [-10.006, 14.008, 1.415], [-6.004, 6.004, 1.415], [-6.004, 10.006, 1.415], [-2.001, 8.005, 2.83], [2.001, 4.002, 2.83], [-2.001, 4.002, 2.83], [-10.006, 12.007, 2.83], [-14.008, 12.007, 2.83], [-6.004, 8.005, 2.83], [-10.006, 8.005, 2.83], [0.0, 4.002, 4.245], [-12.007, 12.007, 4.245], [0.0, 0.0, 4.245], [-8.005, 8.005, 4.245], [-8.005, 12.007, 4.245], [-4.002, 4.002, 4.245], [-4.002, 8.005, 4.245], [-0.016, 6.026, 5.628], [-11.976, 14.0, 5.687], [-0.03, 2.016, 5.632], [-8.007, 9.995, 5.663], [-11.993, 9.996, 5.721], [-3.994, 6.006, 5.624], [-3.999, 9.984, 5.634], [-2.044, 2.07, 7.018], [-14.03, 13.962, 7.008], [-5.996, 9.923, 7.091], [-2.004, 6.171, 7.036], [-6.001, 5.97, 7.058], [-9.95, 9.958, 7.198], [-9.978, 13.959, 7.225], [1.884, 4.038, 8.401], [-5.829, 7.886, 8.466], [-10.042, 7.897, 8.513], [-2.038, 4.142, 8.404], [-13.988, 12.051, 8.486], [-2.078, 8.042, 8.578], [-10.075, 11.935, 8.684], [-7.93, 7.673, 9.528], [-0.043, 0.407, 9.451], [-0.096, 4.201, 9.804], [-4.051, 4.465, 9.616], [-9.232, 11.501, 10.837], [-0.338, 2.161, 11.014], [-7.5, 9.576, 11.081], [-7.971, 6.003, 11.539], [-0.052, 5.884, 11.631], [-13.366, 11.184, 11.823], [-3.912, 5.711, 11.743], [2.843, 3.058, 12.291], [-10.661, 8.656, 12.178], [-8.954, 10.437, 12.68], [0.294, 3.569, 13.316], [-1.741, 1.6, 13.308], [-4.128, 8.021, 13.445], [-9.073, 12.902, 13.442], [-11.135, 11.054, 13.452], [-6.072, 6.007, 13.502], [-6.218, 10.109, 13.536], [-8.16, 8.03, 13.578], [-1.89, 5.69, 13.782], [-3.864, 3.706, 13.796], [-13.103, 12.926, 13.976], [-11.021, 14.934, 13.994], [-10.759, 8.692, 15.027], [-8.764, 10.682, 15.002], [0.43, 1.434, 15.064], [2.44, 3.43, 15.129], [-2.143, 8.005, 15.228], [-4.129, 6.012, 15.372], [-6.074, 7.988, 15.491], [-1.518, 3.378, 15.514], [0.494, 5.37, 15.476], [-8.048, 5.958, 15.602], [-12.764, 10.645, 15.614], [-10.768, 12.664, 15.655], [-11.26, 15.206, 16.781], [-8.542, 8.489, 16.726], [-1.887, 5.835, 16.861], [-13.332, 13.14, 16.78], [-6.585, 10.448, 16.726], [-3.962, 3.755, 16.865], [-10.484, 10.427, 17.255], [-3.855, 7.826, 17.39], [-1.232, 1.169, 17.275], [-8.528, 12.382, 17.259], [-5.93, 5.748, 17.386], [0.7, 3.104, 17.276], [-13.046, 10.93, 18.395], [-6.384, 8.283, 18.422], [0.277, 5.6, 18.452], [-11.035, 12.921, 18.427], [-8.382, 6.28, 18.488], [-1.732, 3.609, 18.463], [-14.987, 12.865, 18.985], [-8.276, 10.176, 19.006], [-1.649, 7.539, 19.102], [-12.986, 14.863, 18.991], [-10.273, 8.168, 19.047], [-3.661, 5.55, 19.088], [-1.456, 1.381, 20.142], [-10.768, 10.701, 20.152], [-4.133, 8.061, 20.26], [0.489, 3.324, 20.149], [-8.814, 12.657, 20.154], [-6.174, 6.018, 20.26], [-12.711, 12.642, 20.647], [-6.035, 9.973, 20.757], [-3.397, 3.336, 20.717], [-10.761, 14.594, 20.648], [-8.076, 7.936, 20.756], [-1.45, 5.282, 20.72], [0.758, 1.116, 21.763], [-8.572, 10.474, 21.817], [-1.922, 7.808, 21.918], [2.763, 3.116, 21.768], [-10.562, 8.461, 21.88], [-3.911, 5.796, 21.939], [-1.168, 3.041, 22.387], [-10.489, 12.376, 22.385], [-7.826, 5.727, 22.55], [0.832, 5.047, 22.407], [-12.479, 10.361, 22.426], [-5.802, 7.705, 22.584], [-3.627, 3.529, 23.6], [-12.971, 12.891, 23.476], [-6.304, 10.264, 23.673], [-1.672, 5.485, 23.61], [-11.025, 14.849, 23.47], [-8.348, 8.217, 23.669], [1.091, 2.842, 23.971], [-8.276, 12.166, 24.117], [-5.579, 5.493, 24.238], [-0.973, 0.783, 23.997], [-10.28, 10.172, 24.112], [-3.6, 7.471, 24.238]]}, "structure_relaxed_in_r2scan": {"lattice_angstrom": [[4.002, 4.002, 0.0], [-16.009, 12.007, 0.0], [-0.848, 0.587, 40.535]], "species": ["Ti", "Ga", "Ga", "Ti", "Ga", "Ti", "Ga", "Ti", "Ga", "Ga", "Ti", "Ti", "Ti", "Ti", "Ti", "Ti", "Ti", "Ti", "Ti", "Ti", "Ti", "Ti", "Ti", "Be", "Te", "Te", "Te", "Te", "Te", "Te", "Te", "Be", "Be", "Be", "Be", "Be", "Te", "Te", "Te", "Te", "Te", "Te", "Te", "Be", "Be", "Be", "Be", "Be", "Be", "Be", "Te", "Te", "Te", "Te", "Te", "Te", "Te", "Be", "Be", "Be", "Be", "Be", "Be", "Be", "Te", "Te", "Te", "Te", "Te", "Te", "Te", "Be", "Be", "Be", "Be", "Be", "Be", "Be", "Te", "Te", "Te", "Te", "Te", "Te", "Te", "Be", "Be", "Be", "Be", "Be", "Be", "Be", "Te", "Te", "Te", "Te", "Te", "Te", "Te", "Be", "Be", "Be", "Be", "Be", "Be", "Be", "Te", "Te", "Te", "Te", "Te", "Te", "Te", "Be", "Be", "Be", "Be", "Be", "Be", "Be", "Te", "Te", "Te", "Te", "Te", "Te", "Te", "Be", "Be", "Be", "Be", "Be", "Te", "Te", "Te", "Te", "Te", "Te", "Te", "Te", "Be", "Ti", "Ti", "Ti", "Ti", "Ti", "Ti", "Ti", "Ti", "Ti", "Ti", "Ti", "Ti", "Ti", "Ga", "Ga", "Ti", "Ga", "Ti", "Ga", "Ti", "Ga", "Ti", "Ga", "Ti", "Ti", "Ti", "Ti", "Ti", "Ti", "Ti", "Ti", "Ti", "Ti", "Ti", "Ti", "Ti", "Ti", "Ti", "Ti", "Ga", "Ga", "Ga", "Ga", "Ga", "Ga", "Ti", "Ti", "Ti", "Ti", "Ti", "Ti", "Ti", "Ti", "Ti", "Ti", "Ti", "Ti", "Ti", "Ti", "Ti", "Ti", "Ti", "Ti", "Ga", "Ga", "Ga", "Ga", "Ga", "Ga", "Ti", "Ti", "Ti", "Ti", "Ti", "Ti", "Ti", "Ti", "Ti", "Ti", "Ti", "Ti", "Ti", "Ti", "Ti"], "cartesian_positions_angstrom": [[-0.529, 2.656, -15.378], [-11.919, 10.058, -15.332], [1.502, 4.627, -15.287], [-9.947, 12.09, -15.4], [-5.183, 7.351, -15.101], [-3.284, 9.442, -15.092], [-11.848, 13.965, -14.989], [-13.889, 11.966, -14.891], [-9.211, 7.415, -14.772], [-2.426, 4.548, -14.707], [-0.419, 6.557, -14.724], [-7.068, 9.311, -14.658], [1.798, 2.328, -13.644], [-7.636, 11.896, -13.62], [-9.692, 9.92, -13.615], [-0.238, 0.257, -13.574], [-4.82, 5.006, -13.438], [-2.926, 6.982, -13.431], [-11.801, 11.919, -13.238], [-0.142, 4.266, -13.145], [-2.148, 2.283, -13.144], [-9.829, 13.882, -13.193], [-5.495, 7.715, -12.424], [-14.094, 12.243, -12.23], [-3.385, 9.613, -12.064], [-0.471, 6.582, -11.733], [-7.474, 9.7, -11.814], [-12.201, 14.156, -11.533], [-11.536, 9.7, -11.498], [0.064, 2.086, -11.353], [-3.908, 6.022, -11.011], [-6.319, 9.957, -9.756], [-10.384, 9.971, -9.458], [-6.036, 5.951, -9.914], [-1.902, 6.049, -9.646], [2.044, 2.068, -9.505], [-10.001, 12.059, -8.572], [-10.008, 7.894, -8.436], [-13.99, 11.928, -8.58], [-1.917, 3.982, -8.539], [-6.06, 7.963, -8.498], [2.015, 4.168, -8.521], [-1.976, 8.079, -8.418], [-12.025, 12.024, -7.127], [-8.137, 11.969, -7.036], [4.015, 4.022, -7.128], [0.059, 4.013, -7.086], [-3.854, 4.037, -7.07], [-8.024, 7.976, -6.996], [-3.999, 7.997, -7.042], [-12.009, 10.0, -5.677], [-4.008, 9.985, -5.646], [-8.012, 9.982, -5.646], [0.01, 6.029, -5.664], [-4.002, 6.018, -5.652], [-11.996, 14.012, -5.678], [0.008, 2.009, -5.659], [-6.004, 10.006, -4.245], [-2.001, 6.004, -4.245], [-6.004, 6.004, -4.245], [2.001, 2.001, -4.245], [-2.001, 2.001, -4.245], [-10.006, 10.006, -4.245], [-10.006, 14.008, -4.245], [-10.006, 8.005, -2.83], [-2.001, 8.005, -2.83], [-6.004, 8.005, -2.83], [2.001, 4.002, -2.83], [-2.001, 4.002, -2.83], [-10.006, 12.007, -2.83], [-14.008, 12.007, -2.83], [-4.002, 8.005, -1.415], [0.0, 4.002, -1.415], [-4.002, 4.002, -1.415], [-12.007, 12.007, -1.415], [0.0, 0.0, -1.415], [-8.005, 8.005, -1.415], [-8.005, 12.007, -1.415], [-4.002, 10.006, 0.0], [0.0, 6.004, 0.0], [-4.002, 6.004, 0.0], [-12.007, 14.008, 0.0], [0.0, 2.001, 0.0], [-8.005, 10.006, 0.0], [-12.007, 10.006, 0.0], [-2.001, 6.004, 1.415], [2.001, 2.001, 1.415], [-2.001, 2.001, 1.415], [-10.006, 10.006, 1.415], [-10.006, 14.008, 1.415], [-6.004, 6.004, 1.415], [-6.004, 10.006, 1.415], [-2.001, 8.005, 2.83], [2.001, 4.002, 2.83], [-2.001, 4.002, 2.83], [-10.006, 12.007, 2.83], [-14.008, 12.007, 2.83], [-6.004, 8.005, 2.83], [-10.006, 8.005, 2.83], [0.0, 4.002, 4.245], [-12.007, 12.007, 4.245], [0.0, 0.0, 4.245], [-8.005, 8.005, 4.245], [-8.005, 12.007, 4.245], [-4.002, 4.002, 4.245], [-4.002, 8.005, 4.245], [-0.03, 6.022, 5.656], [-11.987, 14.0, 5.682], [-0.035, 2.016, 5.644], [-8.015, 9.997, 5.666], [-11.998, 9.995, 5.714], [-3.994, 6.006, 5.644], [-3.992, 9.98, 5.65], [-2.046, 2.082, 7.034], [-14.03, 13.978, 7.004], [-6.008, 9.909, 7.075], [-2.025, 6.154, 7.089], [-5.986, 5.954, 7.073], [-9.971, 9.968, 7.178], [-9.991, 13.961, 7.181], [1.888, 4.036, 8.404], [-5.842, 7.895, 8.468], [-10.048, 7.904, 8.482], [-2.078, 4.123, 8.484], [-13.991, 12.032, 8.455], [-2.064, 8.041, 8.616], [-10.095, 11.947, 8.683], [-7.954, 7.721, 9.496], [-0.038, 0.361, 9.454], [-0.082, 4.174, 9.809], [-4.066, 4.093, 9.847], [-9.273, 11.536, 10.839], [-0.293, 2.133, 11.006], [-7.502, 9.604, 11.066], [-8.015, 6.064, 11.502], [-0.067, 6.016, 11.528], [-13.408, 11.278, 11.781], [-3.887, 5.76, 11.936], [2.814, 3.077, 12.226], [-10.714, 8.708, 12.088], [-8.927, 10.522, 12.679], [0.272, 3.639, 13.291], [-1.754, 1.642, 13.268], [-4.216, 8.119, 13.442], [-9.106, 12.992, 13.383], [-11.135, 11.103, 13.396], [-6.175, 6.1, 13.481], [-6.251, 10.202, 13.55], [-8.206, 8.145, 13.558], [-1.734, 5.672, 13.807], [-3.755, 3.629, 13.846], [-13.107, 12.935, 13.96], [-11.047, 14.954, 13.956], [-10.803, 8.748, 14.934], [-8.811, 10.745, 15.009], [0.434, 1.448, 15.062], [2.428, 3.443, 15.038], [-2.147, 8.034, 15.117], [-4.141, 6.052, 15.182], [-6.098, 8.029, 15.458], [-1.483, 3.372, 15.543], [0.512, 5.376, 15.493], [-8.053, 5.984, 15.586], [-12.776, 10.676, 15.587], [-10.774, 12.691, 15.65], [-11.256, 15.195, 16.755], [-8.548, 8.506, 16.684], [-1.901, 5.851, 16.8], [-13.303, 13.152, 16.761], [-6.581, 10.482, 16.687], [-3.956, 3.787, 16.801], [-10.492, 10.426, 17.218], [-3.845, 7.809, 17.315], [-1.229, 1.153, 17.239], [-8.517, 12.403, 17.221], [-5.896, 5.754, 17.31], [0.732, 3.116, 17.235], [-13.035, 10.927, 18.36], [-6.359, 8.276, 18.353], [0.271, 5.62, 18.404], [-11.024, 12.919, 18.404], [-8.361, 6.274, 18.44], [-1.723, 3.613, 18.428], [-14.981, 12.864, 18.952], [-8.26, 10.175, 18.965], [-1.648, 7.547, 19.049], [-12.976, 14.861, 18.976], [-10.253, 8.165, 19.017], [-3.638, 5.538, 19.066], [-1.45, 1.369, 20.106], [-10.741, 10.684, 20.111], [-4.117, 8.041, 20.23], [0.51, 3.329, 20.112], [-8.783, 12.651, 20.115], [-6.14, 6.016, 20.231], [-12.71, 12.631, 20.604], [-6.024, 9.965, 20.708], [-3.401, 3.335, 20.686], [-10.749, 14.597, 20.607], [-8.049, 7.942, 20.711], [-1.44, 5.293, 20.689], [0.763, 1.108, 21.719], [-8.542, 10.45, 21.778], [-1.909, 7.804, 21.877], [2.772, 3.108, 21.736], [-10.535, 8.442, 21.838], [-3.898, 5.793, 21.912], [-1.157, 3.033, 22.348], [-10.471, 12.363, 22.327], [-7.811, 5.72, 22.514], [0.848, 5.039, 22.387], [-12.464, 10.354, 22.378], [-5.783, 7.701, 22.565], [-3.616, 3.528, 23.569], [-12.955, 12.868, 23.427], [-6.279, 10.235, 23.652], [-1.659, 5.484, 23.576], [-11.008, 14.834, 23.424], [-8.312, 8.204, 23.658], [1.101, 2.826, 23.936], [-8.269, 12.176, 24.036], [-5.58, 5.504, 24.216], [-0.959, 0.772, 23.958], [-10.281, 10.17, 24.039], [-3.591, 7.488, 24.226]]}}, {"contact_face": "(0001)", "contact_strains_percent": [-0.4, -4.2], "area_angstrom2": 80.1, "formula": "Be39Ga17Te46Ti52", "electron_barrier_eV": 1.4, "hole_barrier_eV": 1.0, "interface_energy_J_per_m2": 0.69, "rough_electron_barriers_at_the_semiconductors_upper_and_lower_faces_from_the_field_in_its_middle_eV": [1.21, 1.6], "k_mesh": [6, 2, 1], "largest_force_eV_per_angstrom": 0.11, "relaxation_settled": true, "thickest_mixed_layer_angstrom": 0.6, "contact_atoms": 69, "contact_atoms_over_3.6_angstrom_from_the_semiconductors": 45, "structure_from_the_learned_potential": {"lattice_angstrom": [[4.002, 4.002, 0.0], [-12.007, 8.005, 0.0], [1.066, -0.747, 38.981]], "species": ["Ti", "Ti", "Ti", "Ga", "Ti", "Ga", "Ti", "Ti", "Ga", "Ti", "Ti", "Ti", "Ga", "Ga", "Ga", "Ti", "Ti", "Ti", "Ti", "Ti", "Ti", "Ti", "Ti", "Te", "Ti", "Te", "Te", "Te", "Te", "Be", "Be", "Be", "Be", "Te", "Te", "Te", "Te", "Te", "Be", "Be", "Be", "Be", "Be", "Te", "Te", "Te", "Te", "Te", "Be", "Be", "Be", "Be", "Be", "Te", "Te", "Te", "Te", "Te", "Be", "Be", "Be", "Be", "Be", "Te", "Te", "Te", "Te", "Te", "Be", "Be", "Be", "Be", "Be", "Te", "Te", "Te", "Te", "Te", "Be", "Be", "Be", "Be", "Be", "Te", "Te", "Te", "Te", "Te", "Be", "Be", "Be", "Be", "Be", "Te", "Te", "Te", "Te", "Te", "Be", "Be", "Be", "Be", "Be", "Te", "Te", "Te", "Te", "Te", "Ti", "Ti", "Ti", "Ti", "Ti", "Ti", "Ga", "Ga", "Te", "Ti", "Ti", "Ti", "Ga", "Ti", "Ti", "Ti", "Ti", "Ti", "Ti", "Ga", "Ti", "Ga", "Ti", "Ti", "Ti", "Ga", "Ga", "Ga", "Ti", "Ti", "Ti", "Ti", "Ti", "Ti", "Ga", "Ga", "Ga", "Ti", "Ti", "Ti", "Ti", "Ti", "Ti", "Ti", "Ti", "Ti"], "cartesian_positions_angstrom": [[-6.095, 4.081, -16.046], [-3.423, 3.419, -16.08], [-1.434, 5.417, -16.068], [1.2, 4.81, -15.994], [-0.765, 2.771, -16.018], [-4.102, 6.096, -15.945], [-0.15, 0.106, -15.803], [1.849, 2.144, -15.767], [-9.476, 7.457, -15.724], [-4.748, 8.78, -15.836], [-6.788, 6.729, -15.827], [-7.484, 9.468, -15.714], [-1.965, 3.946, -13.976], [-7.094, 5.088, -13.738], [-8.802, 10.786, -13.62], [-1.492, 1.482, -13.621], [-4.476, 4.444, -13.636], [-10.675, 8.611, -13.479], [-2.344, 6.474, -13.602], [0.504, 3.683, -13.585], [-5.115, 7.142, -13.53], [-5.927, 9.919, -13.392], [-7.961, 7.906, -13.379], [0.156, 6.03, -11.953], [-2.05, 8.005, -11.344], [0.09, 2.078, -11.322], [-7.902, 9.814, -11.249], [-3.963, 5.923, -11.262], [-8.027, 6.091, -11.163], [-2.044, 2.06, -9.955], [-9.968, 9.994, -9.844], [-5.98, 10.036, -9.72], [-5.948, 6.062, -9.69], [-2.016, 4.051, -8.636], [1.98, 4.036, -8.56], [-1.974, 7.977, -8.495], [-10.016, 8.042, -8.417], [-5.978, 8.046, -8.387], [-0.088, 3.99, -7.152], [-3.912, 3.962, -7.137], [3.94, 4.048, -7.059], [-3.935, 7.987, -7.034], [-8.009, 8.016, -6.999], [-0.006, 2.022, -5.668], [-7.998, 5.998, -5.646], [-8.013, 10.034, -5.658], [-0.0, 5.981, -5.688], [-3.99, 5.972, -5.671], [-6.004, 10.006, -4.245], [-2.001, 6.004, -4.245], [-6.004, 6.004, -4.245], [2.001, 2.001, -4.245], [-2.001, 2.001, -4.245], [-10.006, 8.005, -2.83], [-2.001, 8.005, -2.83], [-6.004, 8.005, -2.83], [2.001, 4.002, -2.83], [-2.001, 4.002, -2.83], [-4.002, 8.005, -1.415], [0.0, 4.002, -1.415], [-4.002, 4.002, -1.415], [-8.005, 8.005, -1.415], [4.002, 4.002, -1.415], [-8.005, 6.004, 0.0], [0.0, 6.004, 0.0], [-4.002, 6.004, 0.0], [-8.005, 10.006, 0.0], [0.0, 2.001, 0.0], [-2.001, 6.004, 1.415], [2.001, 2.001, 1.415], [-2.001, 2.001, 1.415], [-6.004, 6.004, 1.415], [-6.004, 10.006, 1.415], [-2.001, 8.005, 2.83], [2.001, 4.002, 2.83], [-2.001, 4.002, 2.83], [-6.004, 8.005, 2.83], [-10.006, 8.005, 2.83], [0.0, 4.002, 4.245], [-8.005, 8.005, 4.245], [4.002, 4.002, 4.245], [-4.002, 4.002, 4.245], [-4.002, 8.005, 4.245], [0.039, 5.994, 5.646], [-8.033, 10.005, 5.686], [0.002, 2.002, 5.686], [-3.994, 6.005, 5.649], [-8.03, 6.008, 5.668], [-1.962, 5.978, 7.0], [-6.011, 6.018, 7.033], [-6.037, 10.019, 7.088], [-1.992, 2.011, 7.098], [1.98, 1.991, 7.127], [-5.931, 3.963, 8.383], [-6.029, 7.996, 8.476], [1.977, 4.024, 8.546], [-1.988, 4.048, 8.507], [-10.071, 7.991, 8.581], [-3.927, 7.974, 9.696], [-8.029, 7.954, 9.948], [-4.011, 4.074, 9.865], [-0.014, 4.079, 9.946], [3.918, 3.979, 10.025], [-7.734, 5.825, 11.132], [-8.21, 9.933, 11.395], [-4.07, 6.101, 11.356], [0.069, 6.126, 11.358], [-0.225, 2.163, 11.447], [-10.566, 9.275, 13.455], [-5.963, 6.065, 13.476], [-3.961, 8.122, 13.502], [-2.134, 2.39, 13.56], [-0.117, 4.301, 13.568], [-1.201, 7.339, 13.563], [2.516, 3.819, 13.799], [-2.976, 5.163, 13.684], [-8.796, 7.103, 13.892], [-7.58, 9.883, 14.055], [-0.153, 0.488, 15.915], [-4.235, 6.468, 15.804], [-6.286, 4.508, 15.824], [-1.547, 5.765, 15.824], [1.885, 2.51, 15.981], [-4.954, 9.263, 16.033], [-6.916, 7.281, 16.026], [-3.55, 3.782, 15.843], [1.166, 5.119, 15.98], [-0.82, 3.106, 15.946], [-9.603, 7.99, 16.282], [-7.523, 9.883, 16.505], [-3.708, 8.031, 18.305], [-2.346, 2.719, 18.265], [-9.007, 9.366, 18.606], [-8.392, 6.701, 18.468], [-3.098, 5.372, 18.221], [2.292, 4.037, 18.34], [-5.762, 5.957, 18.296], [-0.415, 4.657, 18.265], [-11.048, 7.336, 18.596], [-5.093, 3.358, 18.239], [0.299, 2.028, 18.308], [-6.348, 8.653, 18.531], [-6.205, 4.496, 20.675], [-0.852, 3.166, 20.6], [-7.508, 9.824, 20.881], [-4.845, 9.219, 20.839], [-3.532, 3.893, 20.591], [1.825, 2.552, 20.706], [-9.507, 7.83, 20.88], [-4.224, 6.516, 20.676], [1.127, 5.185, 20.626], [-6.901, 7.15, 20.834], [-1.607, 5.823, 20.597], [-0.241, 0.498, 20.701]]}, "structure_relaxed_in_r2scan": {"lattice_angstrom": [[4.002, 4.002, 0.0], [-12.007, 8.005, 0.0], [1.079, -0.734, 38.963]], "species": ["Ti", "Ti", "Ti", "Ga", "Ti", "Ga", "Ti", "Ti", "Ga", "Ti", "Ti", "Ti", "Ga", "Ga", "Ga", "Ti", "Ti", "Ti", "Ti", "Ti", "Ti", "Ti", "Ti", "Te", "Ti", "Te", "Te", "Te", "Te", "Be", "Be", "Be", "Be", "Te", "Te", "Te", "Te", "Te", "Be", "Be", "Be", "Be", "Be", "Te", "Te", "Te", "Te", "Te", "Be", "Be", "Be", "Be", "Be", "Te", "Te", "Te", "Te", "Te", "Be", "Be", "Be", "Be", "Be", "Te", "Te", "Te", "Te", "Te", "Be", "Be", "Be", "Be", "Be", "Te", "Te", "Te", "Te", "Te", "Be", "Be", "Be", "Be", "Be", "Te", "Te", "Te", "Te", "Te", "Be", "Be", "Be", "Be", "Be", "Te", "Te", "Te", "Te", "Te", "Be", "Be", "Be", "Be", "Be", "Te", "Te", "Te", "Te", "Te", "Ti", "Ti", "Ti", "Ti", "Ti", "Ti", "Ga", "Ga", "Te", "Ti", "Ti", "Ti", "Ga", "Ti", "Ti", "Ti", "Ti", "Ti", "Ti", "Ga", "Ti", "Ga", "Ti", "Ti", "Ti", "Ga", "Ga", "Ga", "Ti", "Ti", "Ti", "Ti", "Ti", "Ti", "Ga", "Ga", "Ga", "Ti", "Ti", "Ti", "Ti", "Ti", "Ti", "Ti", "Ti", "Ti"], "cartesian_positions_angstrom": [[-6.1, 4.07, -16.078], [-3.444, 3.406, -16.088], [-1.478, 5.388, -16.069], [1.182, 4.784, -15.984], [-0.803, 2.76, -16.036], [-4.118, 6.094, -15.973], [-0.174, 0.066, -15.784], [1.819, 2.098, -15.755], [-9.475, 7.437, -15.737], [-4.739, 8.76, -15.845], [-6.774, 6.733, -15.838], [-7.491, 9.457, -15.708], [-1.959, 3.925, -13.91], [-7.094, 5.107, -13.753], [-8.833, 10.732, -13.625], [-1.45, 1.446, -13.664], [-4.478, 4.49, -13.666], [-10.723, 8.577, -13.373], [-2.383, 6.503, -13.64], [0.542, 3.67, -13.581], [-5.123, 7.155, -13.56], [-5.902, 9.894, -13.434], [-7.966, 7.887, -13.387], [0.198, 6.053, -11.953], [-2.125, 8.071, -11.377], [0.096, 2.111, -11.291], [-7.835, 9.914, -11.255], [-3.976, 5.945, -11.285], [-8.047, 6.142, -11.129], [-2.029, 2.064, -9.953], [-9.936, 10.007, -9.859], [-5.952, 10.026, -9.681], [-5.96, 6.035, -9.672], [-2.016, 4.044, -8.605], [1.986, 4.038, -8.55], [-1.974, 7.958, -8.488], [-10.005, 8.056, -8.411], [-5.98, 8.029, -8.371], [-0.078, 3.99, -7.146], [-3.921, 3.971, -7.126], [3.953, 4.049, -7.063], [-3.935, 7.989, -7.033], [-8.009, 8.014, -6.998], [-0.005, 2.024, -5.658], [-7.998, 5.999, -5.633], [-8.01, 10.037, -5.65], [-0.004, 5.985, -5.678], [-3.989, 5.976, -5.658], [-6.004, 10.006, -4.245], [-2.001, 6.004, -4.245], [-6.004, 6.004, -4.245], [2.001, 2.001, -4.245], [-2.001, 2.001, -4.245], [-10.006, 8.005, -2.83], [-2.001, 8.005, -2.83], [-6.004, 8.005, -2.83], [2.001, 4.002, -2.83], [-2.001, 4.002, -2.83], [-4.002, 8.005, -1.415], [0.0, 4.002, -1.415], [-4.002, 4.002, -1.415], [-8.005, 8.005, -1.415], [4.002, 4.002, -1.415], [-8.005, 6.004, 0.0], [0.0, 6.004, 0.0], [-4.002, 6.004, 0.0], [-8.005, 10.006, 0.0], [0.0, 2.001, 0.0], [-2.001, 6.004, 1.415], [2.001, 2.001, 1.415], [-2.001, 2.001, 1.415], [-6.004, 6.004, 1.415], [-6.004, 10.006, 1.415], [-2.001, 8.005, 2.83], [2.001, 4.002, 2.83], [-2.001, 4.002, 2.83], [-6.004, 8.005, 2.83], [-10.006, 8.005, 2.83], [0.0, 4.002, 4.245], [-8.005, 8.005, 4.245], [4.002, 4.002, 4.245], [-4.002, 4.002, 4.245], [-4.002, 8.005, 4.245], [0.036, 5.994, 5.64], [-8.029, 10.005, 5.682], [0.005, 2.001, 5.682], [-3.995, 6.007, 5.642], [-8.029, 6.006, 5.66], [-1.962, 5.982, 7.005], [-6.011, 6.011, 7.03], [-6.032, 10.016, 7.092], [-1.992, 2.006, 7.097], [1.986, 1.987, 7.133], [-5.933, 3.968, 8.38], [-6.029, 7.987, 8.469], [1.988, 4.022, 8.538], [-1.986, 4.045, 8.492], [-10.057, 7.983, 8.577], [-3.93, 7.968, 9.689], [-8.015, 7.94, 9.957], [-4.0, 4.067, 9.864], [-0.011, 4.062, 9.937], [3.928, 3.986, 10.03], [-7.8, 5.795, 11.129], [-8.199, 9.93, 11.392], [-4.068, 6.098, 11.354], [0.074, 6.12, 11.321], [-0.197, 2.158, 11.441], [-10.623, 9.297, 13.542], [-5.992, 6.078, 13.485], [-3.976, 8.166, 13.504], [-2.107, 2.388, 13.538], [-0.123, 4.353, 13.606], [-1.216, 7.353, 13.5], [2.497, 3.847, 13.793], [-2.978, 5.167, 13.675], [-8.79, 7.095, 13.918], [-7.643, 9.854, 14.052], [-0.179, 0.471, 15.962], [-4.224, 6.467, 15.807], [-6.286, 4.531, 15.827], [-1.552, 5.782, 15.805], [1.892, 2.525, 15.997], [-4.945, 9.284, 16.092], [-6.912, 7.291, 16.071], [-3.557, 3.772, 15.808], [1.148, 5.144, 16.01], [-0.814, 3.102, 15.918], [-9.613, 8.011, 16.278], [-7.516, 9.877, 16.509], [-3.688, 8.032, 18.278], [-2.347, 2.712, 18.252], [-9.012, 9.371, 18.59], [-8.392, 6.706, 18.475], [-3.094, 5.369, 18.208], [2.285, 4.036, 18.342], [-5.756, 5.955, 18.281], [-0.418, 4.649, 18.257], [-11.041, 7.338, 18.585], [-5.086, 3.353, 18.212], [0.286, 2.025, 18.273], [-6.349, 8.653, 18.555], [-6.193, 4.495, 20.652], [-0.856, 3.159, 20.592], [-7.515, 9.814, 20.872], [-4.836, 9.216, 20.833], [-3.522, 3.906, 20.581], [1.82, 2.548, 20.698], [-9.51, 7.817, 20.894], [-4.207, 6.513, 20.646], [1.122, 5.179, 20.648], [-6.907, 7.138, 20.833], [-1.596, 5.825, 20.584], [-0.244, 0.494, 20.68]]}}], "notes_on_the_results": {"notes": ["in cells 1 and 2 the two interfaces together are rich in the semiconductor's anions, as the search could choose among a face's endings and add atoms; a real contact with fewer to draw on could have another barrier", "the search could add or remove atoms at the chemical potentials given, as if from a reservoir, and the interface energy includes what that gained; had the two crystals been their only source, with pure elements left over, the same cells would give 1.09 J/m², or less if those elements reacted in turn"]}, "run_times": ["structure search with the learned potential PET-MAD, 2 runs (154 to 225 atoms): 953 to 1,071 s each on 16 vCPUs (Intel Xeon).", "r²SCAN relaxation in our DFT code (225 atoms): 293 s on 60 vCPUs (AMD EPYC).", "r²SCAN single point in our DFT code (225 atoms): 795 s on 60 vCPUs (AMD EPYC).", "r²SCAN relaxation in our DFT code (154 atoms): 195 s on 16 vCPUs (AMD EPYC).", "r²SCAN single point in our DFT code (154 atoms): 170 s on 16 vCPUs (AMD EPYC)."]}